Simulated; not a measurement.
{"series": "A molecule breaks one of a surface atom's bonds (the proton's relay: none; the surface: β-Si₃N₄(0001) with 6.0 NH₂ and 6.0 NH per nm²; the site: 1; the bond: to *NH (a back bond); the atom's end groups: F; the atom's bonds to the solid: 3; the reacting element: Ge)", "what_changes": "the etchant", "about": "These values are gathered from the members' own records, and the series may have further members that aren't given here. A pair of members is compared in the methods that have both. The methods disagree on it if two put it in opposite orders, each by more than any stated margin, and it's otherwise too close to tell if one is within that margin. Signs are counted likewise. A percentage is null where the mean size is within the margin. Agreement between methods doesn't show that they're right.", "quantities": [{"quantity": "the barrier from the lowest earlier minimum on the surface to the saddle, in eV", "methods_and_checks": ["Plane-wave PAW DFT on slabs in VASP 6.6.1, with no zero-point terms. A learned potential proposed the structures, r²SCAN+rVV10 converged them, and any other method is a single point on those. Where 17 saddles from the same search were set against experiments, mostly for small molecules on silicon and metals, r²SCAN+rVV10's energy from the gas was off by 0.38 eV on average (70% of their mean size), and too low in 16. Against seven measured activation energies of eliminations from silanes, halodisilanes and germanes in the gas, r²SCAN+rVV10 with zero-point terms was off by 0.18 eV on average (8%), and missed our mark on the changes between like reactions (0.28 eV off, or about 100% of their mean size). On those molecules ωB97M-V (7%) and CCSD(T) (5%) met our marks. The highest step of one atom's removal didn't predict the measured activation energies of eight whole etches of Si and SiO₂, and missed our mark. Three of those, all by halogens or their atoms, had a stage for which no path to a stable product was found, and the other five were off by 0.8 eV on average (about 80%). These checks, and any counts of repeated searches, are from calculations in our DFT code, another code. The quickest 26 of 28 steps that were searched afresh in both codes had the same sort of outcome, though in one a search found only a part of the path. Their r²SCAN+rVV10 barriers and other energies differed by a mean 0.018 eV (under 2%), and by at most 0.05 eV but for two reaction energies (0.13 and 0.28 eV), whose searches probably found different products. The other 2 weren't compared. RPBE has no dispersion term, so can put a state that dispersion binds, as it does a large adsorbed molecule, far too high. The methods' agreement is therefore also counted without it. A value “on a cluster” is a hybrid's on the slab, corrected to the named method on a cluster that is cut from it, and so isn't independent of that hybrid's."], "members": [{"member": "HCl", "note": "Its own record lists a doubt. The bond may stay as a dative one, so this is an addition across it. In its adsorbed complex a proton is shared or has passed to a base.", "r²SCAN+rVV10": 1.29, "CCSD(T) on a cluster": 1.37, "HSE06-D3(BJ)": 1.36, "rev-vdW-DF2": 1.25, "RPBE": 1.25, "ωB97M-V on a cluster": 1.39}, {"member": "HF", "note": "Its own record lists a doubt. The bond may stay as a dative one, so this is an addition across it.", "r²SCAN+rVV10": 0.98, "CCSD(T) on a cluster": 1.3, "HSE06-D3(BJ)": 1.13, "rev-vdW-DF2": 1.0, "RPBE": 1.33, "ωB97M-V on a cluster": 1.15}, {"member": "H₂O", "note": "Its own record lists a doubt. The bond may stay as a dative one, so this is an addition across it.", "r²SCAN+rVV10": 1.28, "CCSD(T) on a cluster": 1.63, "HSE06-D3(BJ)": 1.44, "rev-vdW-DF2": 1.3, "RPBE": 1.79, "ωB97M-V on a cluster": 1.52}], "agreement": {"margin": 0.03, "all methods but CCSD(T) on a cluster and RPBE and ωB97M-V on a cluster": {"on_each_member's_sign": {"agree": 3, "disagree": 0}, "on_each_pair's_order": {"agree": 2, "disagree": 0, "too_close_to_tell": 1}}, "all methods": {"on_each_member's_sign": {"agree": 3, "disagree": 0}, "on_each_pair's_order": {"agree": 1, "disagree": 1, "too_close_to_tell": 1}}, "HSE06-D3(BJ) against r²SCAN+rVV10": {"on_each_member's_sign": {"agree": 3, "disagree": 0}, "on_each_pair's_order": {"agree": 2, "disagree": 0, "too_close_to_tell": 1}, "mean_difference": 0.127, "mean_absolute_difference_as_percent_of_the_mean_size": 10.7, "mean_absolute_difference_in_changes_between_members_as_percent_of_their_mean_size": 29.0}, "rev-vdW-DF2 against r²SCAN+rVV10": {"on_each_member's_sign": {"agree": 3, "disagree": 0}, "on_each_pair's_order": {"agree": 2, "disagree": 0, "too_close_to_tell": 1}, "mean_difference": 0.0, "mean_absolute_difference_as_percent_of_the_mean_size": 2.3, "mean_absolute_difference_in_changes_between_members_as_percent_of_their_mean_size": 19.4}, "CCSD(T) on a cluster against r²SCAN+rVV10": {"on_each_member's_sign": {"agree": 3, "disagree": 0}, "on_each_pair's_order": {"agree": 2, "disagree": 0, "too_close_to_tell": 1}, "mean_difference": 0.25, "mean_absolute_difference_as_percent_of_the_mean_size": 21.1, "mean_absolute_difference_in_changes_between_members_as_percent_of_their_mean_size": 87.1}, "RPBE against r²SCAN+rVV10": {"on_each_member's_sign": {"agree": 3, "disagree": 0}, "on_each_pair's_order": {"agree": 1, "disagree": 1, "too_close_to_tell": 1}, "mean_difference": 0.273, "mean_absolute_difference_as_percent_of_the_mean_size": 25.4, "mean_absolute_difference_in_changes_between_members_as_percent_of_their_mean_size": 177.4}, "ωB97M-V on a cluster against r²SCAN+rVV10": {"on_each_member's_sign": {"agree": 3, "disagree": 0}, "on_each_pair's_order": {"agree": 2, "disagree": 0, "too_close_to_tell": 1}, "mean_difference": 0.17, "mean_absolute_difference_as_percent_of_the_mean_size": 14.4, "mean_absolute_difference_in_changes_between_members_as_percent_of_their_mean_size": 45.2}}}, {"quantity": "the largest rise on the whole way from the reactants to the products, any desorption included, in eV", "methods_and_checks": ["Plane-wave PAW DFT on slabs in VASP 6.6.1, with no zero-point terms. A learned potential proposed the structures, r²SCAN+rVV10 converged them, and any other method is a single point on those. Where 17 saddles from the same search were set against experiments, mostly for small molecules on silicon and metals, r²SCAN+rVV10's energy from the gas was off by 0.38 eV on average (70% of their mean size), and too low in 16. Against seven measured activation energies of eliminations from silanes, halodisilanes and germanes in the gas, r²SCAN+rVV10 with zero-point terms was off by 0.18 eV on average (8%), and missed our mark on the changes between like reactions (0.28 eV off, or about 100% of their mean size). On those molecules ωB97M-V (7%) and CCSD(T) (5%) met our marks. The highest step of one atom's removal didn't predict the measured activation energies of eight whole etches of Si and SiO₂, and missed our mark. Three of those, all by halogens or their atoms, had a stage for which no path to a stable product was found, and the other five were off by 0.8 eV on average (about 80%). These checks, and any counts of repeated searches, are from calculations in our DFT code, another code. The quickest 26 of 28 steps that were searched afresh in both codes had the same sort of outcome, though in one a search found only a part of the path. Their r²SCAN+rVV10 barriers and other energies differed by a mean 0.018 eV (under 2%), and by at most 0.05 eV but for two reaction energies (0.13 and 0.28 eV), whose searches probably found different products. The other 2 weren't compared. RPBE has no dispersion term, so can put a state that dispersion binds, as it does a large adsorbed molecule, far too high. The methods' agreement is therefore also counted without it. A value “on a cluster” is a hybrid's on the slab, corrected to the named method on a cluster that is cut from it, and so isn't independent of that hybrid's."], "members": [{"member": "HCl", "note": "Its own record lists a doubt. The bond may stay as a dative one, so this is an addition across it. In its adsorbed complex a proton is shared or has passed to a base.", "r²SCAN+rVV10": 1.29, "CCSD(T) on a cluster": 1.37, "HSE06-D3(BJ)": 1.36, "rev-vdW-DF2": 1.25, "RPBE": 1.25, "ωB97M-V on a cluster": 1.39}, {"member": "HF", "note": "Its own record lists a doubt. The bond may stay as a dative one, so this is an addition across it.", "r²SCAN+rVV10": 0.98, "CCSD(T) on a cluster": 1.3, "HSE06-D3(BJ)": 1.13, "rev-vdW-DF2": 1.0, "RPBE": 1.33, "ωB97M-V on a cluster": 1.15}, {"member": "H₂O", "note": "Its own record lists a doubt. The bond may stay as a dative one, so this is an addition across it.", "r²SCAN+rVV10": 1.28, "CCSD(T) on a cluster": 1.63, "HSE06-D3(BJ)": 1.44, "rev-vdW-DF2": 1.3, "RPBE": 1.79, "ωB97M-V on a cluster": 1.52}], "agreement": {"margin": 0.03, "all methods but CCSD(T) on a cluster and RPBE and ωB97M-V on a cluster": {"on_each_member's_sign": {"agree": 3, "disagree": 0}, "on_each_pair's_order": {"agree": 2, "disagree": 0, "too_close_to_tell": 1}}, "all methods": {"on_each_member's_sign": {"agree": 3, "disagree": 0}, "on_each_pair's_order": {"agree": 1, "disagree": 1, "too_close_to_tell": 1}}, "HSE06-D3(BJ) against r²SCAN+rVV10": {"on_each_member's_sign": {"agree": 3, "disagree": 0}, "on_each_pair's_order": {"agree": 2, "disagree": 0, "too_close_to_tell": 1}, "mean_difference": 0.127, "mean_absolute_difference_as_percent_of_the_mean_size": 10.7, "mean_absolute_difference_in_changes_between_members_as_percent_of_their_mean_size": 29.0}, "rev-vdW-DF2 against r²SCAN+rVV10": {"on_each_member's_sign": {"agree": 3, "disagree": 0}, "on_each_pair's_order": {"agree": 2, "disagree": 0, "too_close_to_tell": 1}, "mean_difference": 0.0, "mean_absolute_difference_as_percent_of_the_mean_size": 2.3, "mean_absolute_difference_in_changes_between_members_as_percent_of_their_mean_size": 19.4}, "CCSD(T) on a cluster against r²SCAN+rVV10": {"on_each_member's_sign": {"agree": 3, "disagree": 0}, "on_each_pair's_order": {"agree": 2, "disagree": 0, "too_close_to_tell": 1}, "mean_difference": 0.25, "mean_absolute_difference_as_percent_of_the_mean_size": 21.1, "mean_absolute_difference_in_changes_between_members_as_percent_of_their_mean_size": 87.1}, "RPBE against r²SCAN+rVV10": {"on_each_member's_sign": {"agree": 3, "disagree": 0}, "on_each_pair's_order": {"agree": 1, "disagree": 1, "too_close_to_tell": 1}, "mean_difference": 0.273, "mean_absolute_difference_as_percent_of_the_mean_size": 25.4, "mean_absolute_difference_in_changes_between_members_as_percent_of_their_mean_size": 177.4}, "ωB97M-V on a cluster against r²SCAN+rVV10": {"on_each_member's_sign": {"agree": 3, "disagree": 0}, "on_each_pair's_order": {"agree": 2, "disagree": 0, "too_close_to_tell": 1}, "mean_difference": 0.17, "mean_absolute_difference_as_percent_of_the_mean_size": 14.4, "mean_absolute_difference_in_changes_between_members_as_percent_of_their_mean_size": 45.2}}}, {"quantity": "the saddle's energy from the gas, in eV", "methods_and_checks": ["Plane-wave PAW DFT on slabs in VASP 6.6.1, with no zero-point terms. A learned potential proposed the structures, r²SCAN+rVV10 converged them, and any other method is a single point on those. Where 17 saddles from the same search were set against experiments, mostly for small molecules on silicon and metals, r²SCAN+rVV10's energy from the gas was off by 0.38 eV on average (70% of their mean size), and too low in 16. Against seven measured activation energies of eliminations from silanes, halodisilanes and germanes in the gas, r²SCAN+rVV10 with zero-point terms was off by 0.18 eV on average (8%), and missed our mark on the changes between like reactions (0.28 eV off, or about 100% of their mean size). On those molecules ωB97M-V (7%) and CCSD(T) (5%) met our marks. The highest step of one atom's removal didn't predict the measured activation energies of eight whole etches of Si and SiO₂, and missed our mark. Three of those, all by halogens or their atoms, had a stage for which no path to a stable product was found, and the other five were off by 0.8 eV on average (about 80%). These checks, and any counts of repeated searches, are from calculations in our DFT code, another code. The quickest 26 of 28 steps that were searched afresh in both codes had the same sort of outcome, though in one a search found only a part of the path. Their r²SCAN+rVV10 barriers and other energies differed by a mean 0.018 eV (under 2%), and by at most 0.05 eV but for two reaction energies (0.13 and 0.28 eV), whose searches probably found different products. The other 2 weren't compared. RPBE has no dispersion term, so can put a state that dispersion binds, as it does a large adsorbed molecule, far too high. The methods' agreement is therefore also counted without it. A value “on a cluster” is a hybrid's on the slab, corrected to the named method on a cluster that is cut from it, and so isn't independent of that hybrid's."], "members": [{"member": "HCl", "note": "Its own record lists a doubt. The bond may stay as a dative one, so this is an addition across it. In its adsorbed complex a proton is shared or has passed to a base.", "r²SCAN+rVV10": 0.19, "CCSD(T) on a cluster": 0.44, "HSE06-D3(BJ)": 0.24, "rev-vdW-DF2": 0.25, "RPBE": 0.76, "ωB97M-V on a cluster": 0.39}, {"member": "HF", "note": "Its own record lists a doubt. The bond may stay as a dative one, so this is an addition across it.", "r²SCAN+rVV10": 0.19, "CCSD(T) on a cluster": 0.59, "HSE06-D3(BJ)": 0.41, "rev-vdW-DF2": 0.28, "RPBE": 0.84, "ωB97M-V on a cluster": 0.43}, {"member": "H₂O", "note": "Its own record lists a doubt. The bond may stay as a dative one, so this is an addition across it.", "r²SCAN+rVV10": 0.79, "CCSD(T) on a cluster": 1.19, "HSE06-D3(BJ)": 0.99, "rev-vdW-DF2": 0.85, "RPBE": 1.59, "ωB97M-V on a cluster": 1.07}], "agreement": {"margin": 0.03, "all methods but CCSD(T) on a cluster and RPBE and ωB97M-V on a cluster": {"on_each_member's_sign": {"agree": 3, "disagree": 0}, "on_each_pair's_order": {"agree": 2, "disagree": 0, "too_close_to_tell": 1}}, "all methods": {"on_each_member's_sign": {"agree": 3, "disagree": 0}, "on_each_pair's_order": {"agree": 2, "disagree": 0, "too_close_to_tell": 1}}, "HSE06-D3(BJ) against r²SCAN+rVV10": {"on_each_member's_sign": {"agree": 3, "disagree": 0}, "on_each_pair's_order": {"agree": 2, "disagree": 0, "too_close_to_tell": 1}, "mean_difference": 0.157, "mean_absolute_difference_as_percent_of_the_mean_size": 40.2, "mean_absolute_difference_in_changes_between_members_as_percent_of_their_mean_size": 28.3}, "rev-vdW-DF2 against r²SCAN+rVV10": {"on_each_member's_sign": {"agree": 3, "disagree": 0}, "on_each_pair's_order": {"agree": 2, "disagree": 0, "too_close_to_tell": 1}, "mean_difference": 0.07, "mean_absolute_difference_as_percent_of_the_mean_size": 17.9, "mean_absolute_difference_in_changes_between_members_as_percent_of_their_mean_size": 5.0}, "CCSD(T) on a cluster against r²SCAN+rVV10": {"on_each_member's_sign": {"agree": 3, "disagree": 0}, "on_each_pair's_order": {"agree": 2, "disagree": 0, "too_close_to_tell": 1}, "mean_difference": 0.35, "mean_absolute_difference_as_percent_of_the_mean_size": 89.7, "mean_absolute_difference_in_changes_between_members_as_percent_of_their_mean_size": 25.0}, "RPBE against r²SCAN+rVV10": {"on_each_member's_sign": {"agree": 3, "disagree": 0}, "on_each_pair's_order": {"agree": 2, "disagree": 0, "too_close_to_tell": 1}, "mean_difference": 0.673, "mean_absolute_difference_as_percent_of_the_mean_size": 172.6, "mean_absolute_difference_in_changes_between_members_as_percent_of_their_mean_size": 38.3}, "ωB97M-V on a cluster against r²SCAN+rVV10": {"on_each_member's_sign": {"agree": 3, "disagree": 0}, "on_each_pair's_order": {"agree": 2, "disagree": 0, "too_close_to_tell": 1}, "mean_difference": 0.24, "mean_absolute_difference_as_percent_of_the_mean_size": 61.5, "mean_absolute_difference_in_changes_between_members_as_percent_of_their_mean_size": 13.3}}}, {"quantity": "the adsorption energy, in eV", "methods_and_checks": ["Plane-wave PAW DFT on slabs in VASP 6.6.1, with no zero-point terms. A learned potential proposed the structures, r²SCAN+rVV10 converged them, and any other method is a single point on those. Where 17 saddles from the same search were set against experiments, mostly for small molecules on silicon and metals, r²SCAN+rVV10's energy from the gas was off by 0.38 eV on average (70% of their mean size), and too low in 16. Against seven measured activation energies of eliminations from silanes, halodisilanes and germanes in the gas, r²SCAN+rVV10 with zero-point terms was off by 0.18 eV on average (8%), and missed our mark on the changes between like reactions (0.28 eV off, or about 100% of their mean size). On those molecules ωB97M-V (7%) and CCSD(T) (5%) met our marks. The highest step of one atom's removal didn't predict the measured activation energies of eight whole etches of Si and SiO₂, and missed our mark. Three of those, all by halogens or their atoms, had a stage for which no path to a stable product was found, and the other five were off by 0.8 eV on average (about 80%). These checks, and any counts of repeated searches, are from calculations in our DFT code, another code. The quickest 26 of 28 steps that were searched afresh in both codes had the same sort of outcome, though in one a search found only a part of the path. Their r²SCAN+rVV10 barriers and other energies differed by a mean 0.018 eV (under 2%), and by at most 0.05 eV but for two reaction energies (0.13 and 0.28 eV), whose searches probably found different products. The other 2 weren't compared. RPBE has no dispersion term, so can put a state that dispersion binds, as it does a large adsorbed molecule, far too high. The methods' agreement is therefore also counted without it. A value “on a cluster” is a hybrid's on the slab, corrected to the named method on a cluster that is cut from it, and so isn't independent of that hybrid's."], "members": [{"member": "HCl", "note": "Its own record lists a doubt. The bond may stay as a dative one, so this is an addition across it. In its adsorbed complex a proton is shared or has passed to a base.", "r²SCAN+rVV10": -1.1, "CCSD(T) on a cluster": -0.94, "HSE06-D3(BJ)": -1.11, "rev-vdW-DF2": -1.0, "RPBE": -0.49, "ωB97M-V on a cluster": -1.0}, {"member": "HF", "note": "Its own record lists a doubt. The bond may stay as a dative one, so this is an addition across it.", "r²SCAN+rVV10": -0.78, "CCSD(T) on a cluster": -0.71, "HSE06-D3(BJ)": -0.71, "rev-vdW-DF2": -0.72, "RPBE": -0.49, "ωB97M-V on a cluster": -0.72}, {"member": "H₂O", "note": "Its own record lists a doubt. The bond may stay as a dative one, so this is an addition across it.", "r²SCAN+rVV10": -0.49, "CCSD(T) on a cluster": -0.44, "HSE06-D3(BJ)": -0.45, "rev-vdW-DF2": -0.45, "RPBE": -0.19, "ωB97M-V on a cluster": -0.45}], "agreement": {"margin": 0.03, "all methods but CCSD(T) on a cluster and RPBE and ωB97M-V on a cluster": {"on_each_member's_sign": {"agree": 3, "disagree": 0}, "on_each_pair's_order": {"agree": 3, "disagree": 0}}, "all methods": {"on_each_member's_sign": {"agree": 3, "disagree": 0}, "on_each_pair's_order": {"agree": 2, "disagree": 0, "too_close_to_tell": 1}}, "HSE06-D3(BJ) against r²SCAN+rVV10": {"on_each_member's_sign": {"agree": 3, "disagree": 0}, "on_each_pair's_order": {"agree": 3, "disagree": 0}, "mean_difference": 0.0333, "mean_absolute_difference_as_percent_of_the_mean_size": 5.1, "mean_absolute_difference_in_changes_between_members_as_percent_of_their_mean_size": 13.1}, "rev-vdW-DF2 against r²SCAN+rVV10": {"on_each_member's_sign": {"agree": 3, "disagree": 0}, "on_each_pair's_order": {"agree": 3, "disagree": 0}, "mean_difference": 0.0667, "mean_absolute_difference_as_percent_of_the_mean_size": 8.4, "mean_absolute_difference_in_changes_between_members_as_percent_of_their_mean_size": 9.8}, "CCSD(T) on a cluster against r²SCAN+rVV10": {"on_each_member's_sign": {"agree": 3, "disagree": 0}, "on_each_pair's_order": {"agree": 3, "disagree": 0}, "mean_difference": 0.0933, "mean_absolute_difference_as_percent_of_the_mean_size": 11.8, "mean_absolute_difference_in_changes_between_members_as_percent_of_their_mean_size": 18.0}, "RPBE against r²SCAN+rVV10": {"on_each_member's_sign": {"agree": 3, "disagree": 0}, "on_each_pair's_order": {"agree": 2, "disagree": 0, "too_close_to_tell": 1}, "mean_difference": 0.4, "mean_absolute_difference_as_percent_of_the_mean_size": 50.6, "mean_absolute_difference_in_changes_between_members_as_percent_of_their_mean_size": 52.5}, "ωB97M-V on a cluster against r²SCAN+rVV10": {"on_each_member's_sign": {"agree": 3, "disagree": 0}, "on_each_pair's_order": {"agree": 3, "disagree": 0}, "mean_difference": 0.0667, "mean_absolute_difference_as_percent_of_the_mean_size": 8.4, "mean_absolute_difference_in_changes_between_members_as_percent_of_their_mean_size": 9.8}}}, {"quantity": "the reaction energy, in eV", "methods_and_checks": ["Plane-wave PAW DFT on slabs in VASP 6.6.1, with no zero-point terms. A learned potential proposed the structures, r²SCAN+rVV10 converged them, and any other method is a single point on those. Where 17 saddles from the same search were set against experiments, mostly for small molecules on silicon and metals, r²SCAN+rVV10's energy from the gas was off by 0.38 eV on average (70% of their mean size), and too low in 16. Against seven measured activation energies of eliminations from silanes, halodisilanes and germanes in the gas, r²SCAN+rVV10 with zero-point terms was off by 0.18 eV on average (8%), and missed our mark on the changes between like reactions (0.28 eV off, or about 100% of their mean size). On those molecules ωB97M-V (7%) and CCSD(T) (5%) met our marks. The highest step of one atom's removal didn't predict the measured activation energies of eight whole etches of Si and SiO₂, and missed our mark. Three of those, all by halogens or their atoms, had a stage for which no path to a stable product was found, and the other five were off by 0.8 eV on average (about 80%). These checks, and any counts of repeated searches, are from calculations in our DFT code, another code. The quickest 26 of 28 steps that were searched afresh in both codes had the same sort of outcome, though in one a search found only a part of the path. Their r²SCAN+rVV10 barriers and other energies differed by a mean 0.018 eV (under 2%), and by at most 0.05 eV but for two reaction energies (0.13 and 0.28 eV), whose searches probably found different products. The other 2 weren't compared. RPBE has no dispersion term, so can put a state that dispersion binds, as it does a large adsorbed molecule, far too high. The methods' agreement is therefore also counted without it. A value “on a cluster” is a hybrid's on the slab, corrected to the named method on a cluster that is cut from it, and so isn't independent of that hybrid's."], "members": [{"member": "HCl", "note": "Its own record lists a doubt. The bond may stay as a dative one, so this is an addition across it. In its adsorbed complex a proton is shared or has passed to a base.", "r²SCAN+rVV10": -0.18, "CCSD(T) on a cluster": 0.13, "HSE06-D3(BJ)": -0.09, "rev-vdW-DF2": -0.1, "RPBE": 0.53, "ωB97M-V on a cluster": -0.03}, {"member": "HF", "note": "Its own record lists a doubt. The bond may stay as a dative one, so this is an addition across it.", "r²SCAN+rVV10": -0.23, "CCSD(T) on a cluster": 0.12, "HSE06-D3(BJ)": 0.01, "rev-vdW-DF2": -0.1, "RPBE": 0.45, "ωB97M-V on a cluster": -0.03}, {"member": "H₂O", "note": "Its own record lists a doubt. The bond may stay as a dative one, so this is an addition across it.", "r²SCAN+rVV10": 0.11, "CCSD(T) on a cluster": 0.38, "HSE06-D3(BJ)": 0.3, "rev-vdW-DF2": 0.2, "RPBE": 0.84, "ωB97M-V on a cluster": 0.27}], "agreement": {"margin": 0.03, "all methods but CCSD(T) on a cluster and RPBE and ωB97M-V on a cluster": {"on_each_member's_sign": {"agree": 2, "disagree": 0, "too_close_to_tell": 1}, "on_each_pair's_order": {"agree": 2, "disagree": 1}}, "all methods": {"on_each_member's_sign": {"agree": 1, "disagree": 2}, "on_each_pair's_order": {"agree": 2, "disagree": 1}}, "HSE06-D3(BJ) against r²SCAN+rVV10": {"on_each_member's_sign": {"agree": 2, "disagree": 0, "too_close_to_tell": 1}, "on_each_pair's_order": {"agree": 2, "disagree": 1}, "mean_difference": 0.173, "mean_absolute_difference_as_percent_of_the_mean_size": 100.0, "mean_absolute_difference_in_changes_between_members_as_percent_of_their_mean_size": 44.1}, "rev-vdW-DF2 against r²SCAN+rVV10": {"on_each_member's_sign": {"agree": 3, "disagree": 0}, "on_each_pair's_order": {"agree": 2, "disagree": 0, "too_close_to_tell": 1}, "mean_difference": 0.1, "mean_absolute_difference_as_percent_of_the_mean_size": 57.7, "mean_absolute_difference_in_changes_between_members_as_percent_of_their_mean_size": 14.7}, "CCSD(T) on a cluster against r²SCAN+rVV10": {"on_each_member's_sign": {"agree": 1, "disagree": 2}, "on_each_pair's_order": {"agree": 2, "disagree": 0, "too_close_to_tell": 1}, "mean_difference": 0.31, "mean_absolute_difference_as_percent_of_the_mean_size": 178.8, "mean_absolute_difference_in_changes_between_members_as_percent_of_their_mean_size": 23.5}, "RPBE against r²SCAN+rVV10": {"on_each_member's_sign": {"agree": 1, "disagree": 2}, "on_each_pair's_order": {"agree": 3, "disagree": 0}, "mean_difference": 0.707, "mean_absolute_difference_as_percent_of_the_mean_size": 407.7, "mean_absolute_difference_in_changes_between_members_as_percent_of_their_mean_size": 14.7}, "ωB97M-V on a cluster against r²SCAN+rVV10": {"on_each_member's_sign": {"agree": 1, "disagree": 0, "too_close_to_tell": 2}, "on_each_pair's_order": {"agree": 2, "disagree": 0, "too_close_to_tell": 1}, "mean_difference": 0.17, "mean_absolute_difference_as_percent_of_the_mean_size": 98.1, "mean_absolute_difference_in_changes_between_members_as_percent_of_their_mean_size": 14.7}}}]}